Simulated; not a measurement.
{"formula": "Ba3Rh4Ge4", "space_group": "I-43m", "property": "optical response and colour of a metal", "method": {"name": "r²SCAN", "program": "dft", "known_error": "In our tests on 21 metals, its reflectance near 633 nm missed the measured one by 4 percentage points in the median, but by 19 to 28 in copper, TiN and AuAl₂, and in an earlier test by 38 in VN."}, "notes": ["The spectrum is that of independent particles, without local fields or spin–orbit coupling. The free electrons' damping isn't calculated, but taken as 0.1 eV. The transitions between bands are smeared by 0.1 eV, and their lifetimes, which would smooth peaks and dips, are left out.", "A reflectance is a flat surface's at normal incidence, and the colour is that of its mirror reflection in daylight. They and ε are means over polarisations. The film is free-standing and has that mean ε, and the sunlight is AM1.5G. The sphere is far smaller than the wavelength, and a value for a range is a mean over photon energy. The dip is the lowest clear local minimum from 390 to 750 nm, and its place is only rough.", "The lowest plasmon is taken as the first energy at which ε₁ rises through zero with an ε₂ under 2, or under 5 if that zero is sharp. The strongest peak of energy loss can lie far higher. Over 8 eV ε₁ often grazes zero, so the plasmon can be many eV wide, and another zero could have counted. Its energy hasn't been tested against measurement."], "values": {"unscreened_plasma_energy_of_free_electrons_eV": 2.28, "lowest_plasmon_eV": 12.12, "interband_onset_eV": null, "reflectance_percent": {"450 nm": 44, "550 nm": 45, "633 nm": 44, "650 nm": 44}, "permittivity_at_633_nm": {"ε1": 2.2, "ε2": 13}, "dip_in_reflectance": {"wavelength_nm": 580, "reflectance_percent": 42}, "interband_ε2": {"0.5 eV": 65, "0.75 eV": 50, "1 eV": 29, "1.25 eV": 20, "1.5 eV": 15, "2 eV": 13, "3 eV": 10, "5 eV": 6.6}, "colour_CIELAB": {"L*": 72, "a*": -2, "b*": 0, "C*": 2}, "sunlight_absorbed_by_an_opaque_piece_percent": 48, "daylight_through_a_10_nm_film_percent": 32, "absorption_of_a_small_sphere_in_water_um2_per_um3": {"400 to 700 nm": 19, "700 to 1350 nm": 7.9}, "mean_interband_ε2_from_800_to_2500_nm": 33}, "structure": {"cell": {"a": 7.877}, "sites": [["Ba", "6b", 0, 0.5, 0.5], ["Rh", "8c", 0.1302, 0.1302, 0.1302], ["Ge", "8c", 0.3145, 0.3145, 0.3145]], "relaxed_in": "r²SCAN", "starting_structure": "a calculated one from the Alexandria database"}, "ground_state": {"method": "r²SCAN", "program": "dft", "energy_above_hull_meV_per_atom": 98, "magnetic_order": "none"}, "notes_on_the_results": {"notes": ["The mean ε₁ first rises through zero at 1.60 eV, but with an ε₂ of 15 that is too damped to count as a plasmon. The lowest zero that is sharp, or has little loss, is the plasmon at 12.12 eV.", "Up to 8 eV, the mean ε₂ of the transitions between bands has a local peak of 5.9 at 6.0 eV. It is already over 1 at 0.3 eV, the lowest energy that is looked at, so no onset is given. A clear window, in which it stays under 1 just above the plasmon, is looked for only where the plasmon lies under 5 eV.", "The absorption of a small sphere of it in water has no strong, clear peak between 0.5 and 5 eV, but rises to 66 μm² per μm³ by 5 eV. The sphere's plasmon needs ε₁ near −3.5 and a small ε₂."]}, "run_times": {"this_property": ["r²SCAN single point with independent-particle optics (11 atoms, 7×7×7 k-mesh, 182 bands, k·p interpolation between the k-points): 2.5 min on 4 vCPUs (Intel Xeon)."]}}